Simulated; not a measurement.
{"formula": "Ag2MgGeO4", "space_group": "I-4", "property": "lattice thermal conductivity", "of": {"temperature_K": 300}, "method": {"name": "the phonons' Boltzmann equation with three-phonon, four-phonon and isotope scattering, and wave-like tunnelling between branches, on forces from r²SCAN", "program": "The DFT code, phono3py 4.13 and FourPhonon 1.3, with our own scripts for the force constants", "known_error": "In our tests near 300 K, some in PBEsol, crystals that were too anharmonic for this method or had imaginary modes came out at 0.3 to 4 times the measured value."}, "notes": ["The crystal is taken as perfectly ordered, and any mixing of its elements on one kind of site, as in a solid solution, would usually lower the conductivity, and greatly if their masses differ widely.", "An element's sites are numbered in the order in which the structure lists them.", "Wavevectors q are in the reciprocal axes of the conventional cell.", "The remaining notes are on the crystal's structure and ground state.", "r²SCAN puts Cu's and Ag's filled d levels too high, so such a compound's gap is typically 0.8 to 1.5 eV too narrow, and can close."], "caution": "Some of these results are doubtful; see the notes after them.", "values": {"conductivity_W_per_m_K": null}, "structure": {"cell": {"a": 5.054, "c": 8.599}, "sites": [["Ag", "2a", 0, 0, 0], ["Ag", "2c", 0, 0.5, 0.25], ["Mg", "2b", 0, 0, 0.5], ["Ge", "2d", 0, 0.5, 0.75], ["O", "8g", 0.1624, 0.2665, 0.6324]], "relaxed_in": "r²SCAN", "starting_structure": "a calculated one from the Alexandria database"}, "ground_state": {"method": "r²SCAN", "program": "dft", "energy_above_hull_meV_per_atom": 42, "magnetic_order": "none"}, "notes_on_the_results": {"notes": ["The conductivity isn't settled, since at 300 K the calculated widths of its phonons are on average 10.5% of their frequencies, and we trust this perturbation theory only up to 8%. Without four-phonon scattering, whose calculated rates are unsure once they are so high, the mean width would be 6.3%. The fitted force constants give no imaginary phonon.", "The solution itself came to 0.77 W/(m K), as a mean over directions. That and the figures below may be far off, and count as no values. In our tests, crystals that were too anharmonic mostly came out at 0.4 to 0.9 times their measured conductivities, but CuI at 4 times. The force constants were fitted to the forces in 178 randomly displaced supercells, with Born charges found by perturbation theory with r²SCAN.", "By direction, the solution came to 0.82 W/(m K) in the plane of a and b, and 0.68 along c.", "The heat capacity is 2.39 MJ/(m³ K). In displacements as large as classical thermal motion's, the cubic forces are 20% of the harmonic ones. The strongest bonds set that figure, which says little of a loosely held atom. Over all the modes, most of which carry little heat, the phonons' widths are on average 10.5% of their frequencies, and would be 6.3% without four-phonon scattering. Four-phonon collisions make 38% of the scattering of those that carry the heat.", "Half of the heat is carried by phonons below 70 cm⁻¹, and nine tenths below 315, in a spectrum that reaches 785 and whose widest gap runs from 533 to 730. Half is carried by free paths of over 0.84 nm, in modes that hold 9.0% of the heat capacity. Half is carried by phonons that are faster than 1.5 km/s, and half by those that live longer than 0.67 ps. These medians follow whichever modes still carry the heat, so more scattering can raise them.", "By frequency, in steps of 50 cm⁻¹ from zero, the shares of the heat are 34, 24, 11, 7, 4, 7, 5, 1, 2 and 3%, with 3% above 500. By branch, counted from the lowest at each wavevector, the first 6 carry 15, 13, 9, 5, 7 and 8%, and the other 18 together 43%.", "These are the 8 modes with the largest shares of the heat on this mesh of 1,210 wavevectors, each with its number of equivalent wavevectors, its frequency, speed and lifetime, and their joint share: branch 1 at q = (1/11, 0, 0), ×4, 3 cm⁻¹, 2.8 km/s, 10 ps, 4.2%; branch 2 at q = (0, 0, 1/5), ×2, 2 cm⁻¹, 2.5 km/s, 7.4 ps, 1.7%; branch 1 at q = (0, 0, 1/5), ×2, 2 cm⁻¹, 2.5 km/s, 7.4 ps, 1.7%; branch 3 at q = (1/11, 0, 0), ×4, 27 cm⁻¹, 4.0 km/s, 2.0 ps, 1.7%; branch 2 at q = (1/11, 0, 0), ×4, 12 cm⁻¹, 1.8 km/s, 9.8 ps, 1.6%; branch 3 at q = (0, 0, 1/5), ×2, 31 cm⁻¹, 3.2 km/s, 2.5 ps, 1.0%; branch 2 at q = (1/11, 1/11, 1/5), ×8, 19 cm⁻¹, 1.7 km/s, 3.6 ps, 1.0%; branch 3 at q = (1/11, 1/11, 0), ×4, 40 cm⁻¹, 3.5 km/s, 1.3 ps, 0.8%. The modes nearest Γ also stand for the longer waves that the mesh misses, so their shares, and those of the lowest frequencies, depend on the mesh. The four-phonon rates are sampled at random, so the lifetime and share of a mode that is scattered mostly that way can be far off.", "It would be 71% higher without four-phonon scattering, the same with one isotope of each element, and 1% lower by relaxation times, which treat every collision as resisting the flow. Tunnelling between modes gives 48% of it, or 0.37 W/(m K), which is left out of the shares of the heat above. Our own correction for the longest sound waves, which phono3py's mesh samples poorly, gives 3% of the conductivity. In grains of 100 nm, whose walls scatter every phonon, it is 0.76 W/(m K), or 99% as much. Of the heat in those grains, tunnelling aside, half is carried below 72 cm⁻¹ and nine tenths below 317, and the lowest three branches carry 36%. With the bulk crystal's tunnelling, the conductivity within such a grain is 0.80 W/(m K) along a, 0.80 along b and 0.67 along c. Tunnelling isn't calculated again for the mean values without four-phonon scattering, with one isotope of each element and in grains, but is held at 0.37 W/(m K).", "By the fitted force constants, the lowest optical mode at Γ is 44 cm⁻¹, moving the atoms mostly along c, with 89% of its kinetic energy on Ag (69% on Ag2 and 20% on Ag1); and the lowest mode of the waves that double the cell, at q = (1/2, 0, 1/2), is 18 cm⁻¹, moving the atoms mostly along c, with 78% of its kinetic energy on Ag (45% on Ag2 and 33% on Ag1). Under 40 cm⁻¹ the fit can be off by tens of cm⁻¹, and can hide a weak instability.", "At 300 K its phonons are strongly damped. Heat then also shifts their frequencies, which is left out, and can change the value by a third or more.", "A separate calculation of its harmonic spectrum, by frozen waves, found no imaginary mode at its own wavevectors."]}, "run_times": {"this_property": ["Drawing of randomly displaced supercells: 1 s on 4 vCPUs (Intel Xeon).", "r²SCAN single point, 182 runs: from 6 s (24 atoms, 18 k-points) to 90 s (40 atoms, 24 k-points) on 4 vCPUs, summing to 67 min.", "r²SCAN DFPT permittivity and Born charges with their ground state (8 atoms, 6×6×6 k-mesh, further k-points of its own for the field's response): 2.4 min on 4 vCPUs (Intel Xeon 6975P-C).", "phono3py and FourPhonon, phonon Boltzmann transport with three-phonon scattering and randomly sampled four-phonon processes, after a fit of force constants to given forces (8 atoms, 1,210 three-phonon q-points): 3.2 min on 16 vCPUs (AMD EPYC).", "Together these used 5.5 vCPU-hours."]}}